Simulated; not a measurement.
{"formula": "ScTi6Sn4", "space_group": "R-3m", "property": "magnetic ordering temperature, exchange couplings and magnons", "method": {"name": "r²SCAN linear response, with a classical Monte Carlo", "program": "The DFT code and UppASD 6.0.2"}, "notes": ["The spins are turned slightly, with all the electrons free to relax, and the energy is mapped on E = −Σ J e·e over pairs of unit vectors, so a positive J favours parallel spins.", "The Curie–Weiss temperature is much rougher than an ordering temperature, and can have the wrong sign where couplings compete.", "A coupling's neighbours are the number of such pairs that an atom of its first site has, on average.", "An element's sites are numbered as they come in the structure.", "The values leave out spin–orbit coupling.", "The remaining notes are on the crystal's structure and ground state.", "r²SCAN can give a metal moments that are too large, or that the real one lacks, and can choose the wrong order."], "caution": "Some of these results are doubtful; see the notes after them.", "structure": {"cell": {"a": 5.772, "c": 22.576}, "sites": [["Sc", "3a", 0, 0, 0], ["Ti", "18h", 0.1618, 0.8382, 0.4384], ["Sn", "6c", 0, 0, 0.1257], ["Sn", "6c", 0, 0, 0.3321]], "relaxed_in": "r²SCAN", "starting_structure": "a calculated one from the Open Quantum Materials Database"}, "values": {"curie_temperature_K": 222, "mean_field_temperature_K": 325, "curie_weiss_temperature_K": 325, "model_keeps_the_order": true, "magnon_bandwidth_meV": 294, "mean_spins_with_what_they_induce_μB": {"Ti": 1.07}, "chief_couplings": [{"pair": "Ti–Ti", "distance_Å": 2.8, "neighbours": 2, "J_meV": 16.9}, {"pair": "Ti–Ti", "distance_Å": 2.97, "neighbours": 2, "J_meV": 8.0}, {"pair": "Ti–Ti", "distance_Å": 3.22, "neighbours": 2, "J_meV": 2.4}, {"pair": "Ti–Ti", "distance_Å": 4.38, "neighbours": 2, "J_meV": -6.3}, {"pair": "Ti–Ti", "distance_Å": 4.75, "neighbours": 1, "J_meV": 12.1}, {"pair": "Ti–Ti", "distance_Å": 5.0, "neighbours": 4, "J_meV": 7.5}, {"pair": "Ti–Ti", "distance_Å": 5.55, "neighbours": 4, "J_meV": 2.5}, {"pair": "Ti–Ti", "distance_Å": 5.77, "neighbours": 6, "J_meV": -3.4}]}, "ground_state": {"method": "r²SCAN", "program": "dft", "energy_above_hull_meV_per_atom": 0, "magnetic_order": "ferromagnetic", "kind_of_order_is_decided_in_this_method": false}, "notes_on_the_results": {"notes": ["In this calculation it is a metal. The moment on Sn1 (0.12 μB) counts as induced, and not as a spin. Induced moments are by Hirshfeld's partitioning.", "All of one atom's couplings add up to: Ti +84.0 meV. The model fades them out between 12 and 24 Å, and each sum is of the faded ones, though the chief couplings are given whole.", "In the model this order is stable against every small turn, so no spiral, canting or other order lies lower.", "Moments this small change their size as they turn, which the model leaves out, so the temperatures may be wrong by a factor of two or more. Couplings that oppose this order cancel 50% of those that favour it. The Monte Carlo's figure is sensitive to errors in that share.", "The magnons are from linear spin-wave theory without anisotropy, and the stiffness D of ħω = Dq² is 250 meV Å², the geometric mean of three principal values that run from 190 to 440. That is an exchange stiffness A of 2.9 pJ/m. But the long waves depend too much on distant couplings for that to be given as a value. The higher magnons would be broadened by the electrons' spin flips. The model holds these small moments at a fixed size, so its magnons may be far off.", "The response is on a k-mesh of 500 points, with a smearing of 0.1 eV.", "A metal's distant couplings converge slowly. In our test on 142 metals of up to 16 atoms, by the force theorem, a k-mesh 1.5 times as fine, with the couplings faded out by 36 Å, changed the mean-field temperature by a median 1%. It changed those stiffnesses and magnon speeds that we would give as values by a median 3%, and one in ten by over 14%, and it reversed the order's stability against small turns in 9 of the metals.", "The remaining notes are on the crystal's structure and ground state.", "The magnetic order is undecided, since the lowest states are too close to rank with confidence."]}, "run_times": {"this_property": ["r²SCAN single point (11 atoms, 108 k-points, spin-polarised, light settings): 16 s on 4 vCPUs (AMD EPYC).", "r²SCAN single point with exchange couplings (11 atoms, 500 k-points, spin-polarised): 12 min on 16 vCPUs (Intel Xeon).", "UppASD, classical Heisenberg Monte Carlo temperature scan with the model's ground state and spin waves (6 spins and 4,806 couplings per cell, supercells of some thousands of spins): 5.4 min on 4 vCPUs (AMD EPYC).", "Together these used 3.5 vCPU-hours."]}}